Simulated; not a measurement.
{"formula": "Rb3PbGe2Cl9", "space_group": "P-3m1", "property": "orbital make-up of the electronic states", "method": {"name": "r²SCAN+rVV10, with Löwdin's projections of the states", "program": "our DFT code", "known_error": "In our tests on 61 crystals, our DFT code and VASP agreed within 0.05 eV on a centre and 1 point on a share nine times in ten, but another choice of orbitals often changes a share by 10 to 60% of itself, and typically moves a centre by 0.1 eV, or by 0.3 for an early metal's d and 0.7 for a metal's p."}, "notes": ["Our DFT code projects the states on free atoms' orbitals, made orthogonal by Löwdin's method, and our own script averages over energy, so counts and shares are approximate.", "A shell's centre is the mean energy of the middle 80% of its filled states, over all its element's atoms, and its marks are the means around their 10% and 90% points. Its count includes its share of the bonds, so a formally empty shell has one too.", "Energies are from the valence-band top, and states are counted down to −17 eV. A shell may have gaps between its marks, so its centre is a mean and needn't be a level. Weight in a distant band can pull a mark far out, and the centre too.", "The shares of the highest filled and the lowest empty state are means over any states that are degenerate with them. Those within 0.3 eV can differ, since a flatter band nearby can outweigh that state.", "The rest of the states lies in shells that aren't named, such as most elements' outer s, or in no orbital, as between the atoms. Most metals' empty p shells aren't projected on, so their neighbours' counts and shares take in part of that weight.", "These states are calculated without spin–orbit coupling, which would split Pb 6p and Rb 4p.", "The remaining notes are on the crystal's structure and ground state.", "Without spin–orbit coupling, the gap in r²SCAN+rVV10 of a compound of Pb, Bi or Po can be far wider than the real one, as it is in PbTe and Bi₂Te₃.", "With spin–orbit coupling a gap in r²SCAN+rVV10 is usually too narrow, so it needn't be nearer the real one than the gap without."], "caution": "Some of these results are doubtful; see the notes after them.", "values": {"filled_shells": {"Rb 4p": {"electrons_per_atom": 6.0, "centre_eV": -11.7, "lower_mark_eV": -11.7, "upper_mark_eV": -11.6}, "Pb 6s": {"electrons_per_atom": 1.9, "centre_eV": -7.84, "lower_mark_eV": -10.9, "upper_mark_eV": -2.5}, "Pb 6p": {"electrons_per_atom": 1.4, "centre_eV": null, "lower_mark_eV": null, "upper_mark_eV": -2.6}, "Ge 4s": {"electrons_per_atom": 1.9, "centre_eV": -7.07, "lower_mark_eV": -11.7, "upper_mark_eV": -1.5}, "Ge 4p": {"electrons_per_atom": 1.6, "centre_eV": null, "lower_mark_eV": null, "upper_mark_eV": -3.3}, "Cl 3p": {"electrons_per_atom": 5.5, "centre_eV": -3.97, "lower_mark_eV": -5.9, "upper_mark_eV": -3.0}}, "shares_within_0.3_eV_of_the_valence_band_top_percent": {"Cl 3p": 54, "Ge 4s": 29, "Pb 6s": 8, "Ge 4p": 4, "Pb 6p": 3, "the rest": 2}, "shares_within_0.3_eV_of_the_conduction_band_bottom_percent": {"Ge 4p": 52, "Pb 6p": 29, "Cl 3p": 3, "the rest": 15}, "shares_of_the_highest_filled_state_percent": {"Cl 3p": 59, "Ge 4s": 31, "Pb 6s": 9, "the rest": 1}, "shares_of_the_lowest_empty_state_percent": {"Ge 4p": 53, "Pb 6p": 32, "the rest": 15}}, "structure": {"cell": {"a": 7.495, "c": 9.353}, "sites": [["Rb", "1a", 0, 0, 0], ["Rb", "2d", "1/3", "2/3", 0.3052], ["Pb", "1b", 0, 0, 0.5], ["Ge", "2d", "1/3", "2/3", 0.8404], ["Cl", "3e", 0.5, 0, 0], ["Cl", "6i", 0.1721, 0.8279, 0.6805]], "relaxed_in": "r²SCAN+rVV10", "starting_structure": "a calculated one from the Alexandria database"}, "ground_state": {"method": "r²SCAN+rVV10", "program": "our DFT code", "energy_above_hull_meV_per_atom": 64, "magnetic_order": "none"}, "notes_on_the_results": {"notes": ["Part of Pb 6p lies far down, among the s bands, which pull its lower mark down to −16.4 eV, and can pull its centre too, which comes out at −6.99 eV, so neither is given as a value.", "Part of Ge 4p lies far down, among the s bands, which pull its lower mark down to −16.3 eV, and can pull its centre too, which comes out at −7.08 eV, so neither is given as a value.", "The highest energy at which Rb 4p holds most of the states is −11.60 eV, and the next band begins 1.35 eV above that.", "At the valence-band top the band is so light that few k-points lie near it, so the shares within 0.3 eV of it may be off by 10 points."]}, "run_times": {"this_property": ["Our DFT code, r²SCAN+rVV10 single point with density of states (15 atoms, 48 k-points, 486-point k-mesh for the density of states): 49 s on 16 vCPUs (Intel Xeon)."]}}